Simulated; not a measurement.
{"formula": "Tl2Pb2O3", "space_group": "C2/c", "property": "refractive index and optical absorption", "method": {"name": "r²SCAN by independent particles, moved to HSE06's gap, without excitons, local fields, phonons or spin–orbit coupling", "program": "dft", "known_error": "In our tests on 54 crystals with direct gaps over 1.2 eV, it missed the refractive index measured below the gap by 3% on average, while Abbe numbers were about a quarter too high, and absorption near the edge was often only half the measured."}, "notes": ["If p, d or f levels of Tl and Pb form a band edge, spin–orbit coupling mixes them, which can brighten a weak or forbidden transition, though not one that parity forbids, and can shrink the spread between polarisations.", "The onsets share the error of HSE06's gap. In our tests on 150 semiconductors to which it gave 1 to 4 eV, HSE06 missed the measured gap by 0.3 eV on average, and was up to about 1 eV too narrow in ionic ones.", "Coordinates of k are in the reciprocal axes of the conventional cell.", "The remaining notes are on the crystal's structure and ground state.", "The gap in r²SCAN is typically 20 to 30% too narrow, by our tests."], "caution": "The crystal's structure or ground state is in some doubt; see the notes after the results.", "values": {"refractive_index_at_long_wavelengths": 2.55, "electronic_permittivity": 6.49, "refractive_index_at_589_nm": 2.87, "refractive_index_at_589_nm_by_polarisation": {"at 17° from a": 2.69, "along b": 2.92, "at 11° from c": 2.98}, "birefringence_at_long_wavelengths": 0.157, "birefringence_at_589_nm": 0.291, "abbe_number": null, "onset_of_direct_absorption_at_1_per_μm_eV": 2.45, "onset_above_band_gap_eV": 0.49, "onset_of_direct_absorption_at_10_per_μm_eV": 2.71, "direct_absorption_at_589_nm_per_μm": 0, "efficiency_of_an_ideal_solar_cell_0.5_μm_thick_by_direct_absorption_percent": 12.5}, "structure": {"cell": {"a": 13.201, "b": 8.156, "c": 5.923, "beta": 95.74}, "sites": [["Tl", "8f", 0.134, 0.1327, -0.0457], ["Pb", "8f", 0.1162, 0.3801, 0.4683], ["O", "4e", 0, 0.52, 0.25], ["O", "8f", 0.1925, 0.397, 0.1081]], "relaxed_in": "r²SCAN", "starting_structure": "a calculated one from the Open Quantum Materials Database"}, "ground_state": {"method": "r²SCAN", "program": "dft", "energy_above_hull_meV_per_atom": 24, "magnetic_order": "none"}, "notes_on_the_results": {"notes": ["Every transition is moved up by 0.42 eV, which makes the least direct gap 2.17 eV, as in HSE06. The band gap in HSE06 is 1.97 eV, and without phonons nothing is absorbed between the two.", "The transition across r²SCAN's least direct gap, at the zone-boundary point k = (1, 0, 0), is weak: its Kane energy 2|p|²/m is 0.27 eV, as a mean over polarisations. The first transition at that point whose mean Kane energy is 1 eV or more lies 1.35 eV higher.", "Some polarisation reaches 1 per μm at 2.20 eV, and at 2.63 eV all of them do, a spread of 0.43 eV. The first polarisation lies at 37° from c and the last at 9° from a, 68° apart.", "Up to 9 eV, the mean ε₂, smoothed by 0.1 eV, has a peak of 8.2 at 3.6 eV.", "The mean index rises by 0.4398 from 656 to 486 nm, for an Abbe number of 4.3, which doesn't count, since the crystal absorbs at or near those wavelengths.", "Sunlight (AM1.5G) offers 15.3 mA/cm² above the band gap of 1.97 eV, of which a film 500 nm thick on a mirror, with no reflection at its front, absorbs 8.2 by direct transitions. With only the radiative loss of a perfect absorber with that gap, a film's efficiency would be 12.5%.", "Spin–orbit coupling, which is left out, narrows the band gap by 0.06 eV, but hardly changes the least direct one.", "The remaining notes are on the crystal's structure and ground state.", "The crystal's relaxation moved far from the starting structure."]}, "run_times": {"this_property": ["HSE06 single point with band energies (14 atoms, 36 k-points, bands at 5 k-points): 16 s on 16 vCPUs (AMD EPYC).", "r²SCAN single point with independent-particle optics (14 atoms, 50 k-points, 132 bands, k·p interpolation between the k-points): 1.7 min on 4 vCPUs (Intel Xeon).", "r²SCAN single point with independent-particle optics (14 atoms, 50 k-points, 1 k-point for the optics, 24 empty bands): 19 s on 4 vCPUs (Intel Xeon).", "Together these used 12 vCPU-minutes."]}}